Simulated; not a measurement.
{"formula": "TaSbSe4", "space_group": "C2/m", "property": "Bader charges", "method": {"name": "r²SCAN+rVV10, with Bader's analysis of the density", "program": "our DFT code", "known_error": "In our tests on over 100 crystals, our DFT code's and VASP's mean charges of an element differed by 0.01 e in the median, and by about 0.3 e at most, in perchlorates, where our DFT code's match a calculation with all the electrons."}, "notes": ["Sites are numbered by element in the order of the structure's list, and are given only where an element's atoms differ by 0.05 e or more.", "A Bader charge is not an oxidation state: in a salt it's usually smaller, and in an alloy it also counts how the atoms share the space.", "Our own script averages the atoms' charges, and gives any maximum of the density on a bond between two like atoms of a non-metal or metalloid to those atoms.", "Electrons between the atoms, as in an electride, count as an atom's unless the density has a maximum there.", "The values leave out spin–orbit coupling."], "values": {"mean_charges_e": {"Ta": 1.89, "Sb": 1.1, "Se": -0.75}, "charges_of_unlike_sites_e": {"Se1": -0.71, "Se2": -0.79}, "mean_basin_volumes_Å3": {"Ta": 13.8, "Sb": 20.1, "Se": 29.9}}, "structure": {"cell": {"a": 13.728, "b": 3.722, "c": 6.811, "beta": 118.04}, "sites": [["Ta", "2a", 0, 0, 0], ["Sb", "2d", 0, 0.5, 0.5], ["Se", "4i", 0.1277, 0, 0.8211], ["Se", "4i", 0.3758, 0, 0.7262]], "relaxed_in": "r²SCAN+rVV10", "starting_structure": "a calculated one from the Alexandria database"}, "ground_state": {"method": "r²SCAN+rVV10", "program": "our DFT code", "energy_above_hull_meV_per_atom": 21, "magnetic_order": "none"}, "run_times": {"this_property": ["Our DFT code, r²SCAN+rVV10 single point with Bader charges (6 atoms, 648 k-points): 12 s on 16 vCPUs (AMD EPYC)."]}}